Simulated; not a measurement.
{"formula": "BaZn4Sn12", "space_group": "Im-3", "property": "optical response and colour of a metal", "method": {"name": "r²SCAN", "program": "dft", "known_error": "In our tests on 21 metals, its reflectance near 633 nm missed the measured one by 4 percentage points in the median, but by 19 to 28 in copper, TiN and AuAl₂, and in an earlier test by 38 in VN."}, "notes": ["The spectrum is that of independent particles, without local fields or spin–orbit coupling. The free electrons' damping isn't calculated, but taken as 0.1 eV. The transitions between bands are smeared by 0.1 eV, and their lifetimes, which would smooth peaks and dips, are left out.", "A reflectance is a flat surface's at normal incidence, and the colour is that of its mirror reflection in daylight. They and ε are means over polarisations. The film is free-standing and has that mean ε, and the sunlight is AM1.5G. The sphere is far smaller than the wavelength, and a value for a range is a mean over photon energy.", "The lowest plasmon is taken as the first energy at which ε₁ rises through zero with an ε₂ under 2, or under 5 if that zero is sharp. The strongest peak of energy loss can lie far higher. Over 8 eV ε₁ often grazes zero, so the plasmon can be many eV wide, and another zero could have counted. Its energy hasn't been tested against measurement.", "The remaining notes are on the crystal's structure and ground state.", "r²SCAN puts grey tin, the reference for Sn, about 0.1 eV per atom too far below white tin, the metal (against the real difference in Mehl et al., arXiv:2010.07168). So a metal's formation energy can be about 0.1 eV too high for each Sn atom, as our fit to measured intermetallics also finds, with a wide scatter. That changes its energy above the hull only where elemental Sn is a competing phase."], "structure": {"cell": {"a": 9.654}, "sites": [["Ba", "2a", 0, 0, 0], ["Zn", "8c", 0.25, 0.25, 0.25], ["Sn", "24g", 0, 0.1572, 0.3508]], "relaxed_in": "r²SCAN", "starting_structure": "a calculated one from the Alexandria database"}, "values": {"unscreened_plasma_energy_of_free_electrons_eV": 3.76, "lowest_plasmon_eV": 12.7, "interband_onset_eV": null, "reflectance_percent": {"450 nm": 70, "550 nm": 68, "633 nm": 68, "650 nm": 68}, "permittivity_at_633_nm": {"ε1": -13, "ε2": 26}, "interband_ε2": {"0.5 eV": 145, "0.75 eV": 128, "1 eV": 71, "1.25 eV": 42, "1.5 eV": 32, "2 eV": 26, "3 eV": 14, "5 eV": 4.2}, "plasmonic_quality_−ε1/ε2_at_633_nm": 0.48, "colour_CIELAB": {"L*": 86, "a*": 0, "b*": -1, "C*": 1}, "sunlight_absorbed_by_an_opaque_piece_percent": 27, "daylight_through_a_10_nm_film_percent": 16, "absorption_of_a_small_sphere_in_water_um2_per_um3": {"400 to 700 nm": 11, "700 to 1350 nm": 2.9}, "mean_interband_ε2_from_800_to_2500_nm": 79}, "ground_state": {"method": "r²SCAN", "program": "dft", "energy_above_hull_meV_per_atom": 135, "magnetic_order": "none"}, "notes_on_the_results": {"notes": ["With the transitions between bands, the lowest plasmon lies at 12.70 eV, where the mean ε₁ rises through zero and ε₂, with the free electrons' part, is 0.33.", "The mean ε₂ of the transitions between bands is already over 1 at 0.3 eV, the lowest energy that is looked at, so no onset is given. A clear window, in which it stays under 1 just above the plasmon, is looked for only where the plasmon lies under 5 eV.", "The absorption of a small sphere of it in water has no strong, clear peak between 0.5 and 5 eV, but rises to 99 μm² per μm³ by 5 eV. The sphere's plasmon needs ε₁ near −3.5 and a small ε₂."]}, "run_times": {"this_property": ["r²SCAN single point with independent-particle optics (17 atoms, 6×6×6 k-mesh, 246 bands, k·p interpolation between the k-points): 2.0 min on 4 vCPUs (Intel Xeon)."]}}